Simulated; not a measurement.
{"material": "amorphous HfO₂", "defect": "interstitial Pt", "method": "These results are calculated by density functional theory, in the hybrid HSE06 unless a key names another functional. The film is modelled by 6 periodic cells, with no surface, which were chosen from 12 for a low energy and a wide gap. First the learned potential PET-MAD-S 1.6 quenched them from the melt at about 70 K/ps, with springs to keep hot anions from pairing. r²SCAN then aged each by keeping whichever of over 100 local disturbances lowered it, and r²SCAN+rVV10 relaxed it to zero stress. Plain r²SCAN then relaxed its atoms once more. Each site is a random hollow of a cell. The film only relaxes about the defect, and isn't melted or annealed with it, so an impurity that was there during growth may be bonded otherwise. The search can move the defect by a bond or more, and to another place at each charge. Our plane-wave PAW DFT code relaxed each charge at fixed volume and spin, first in r²SCAN (500 eV) from distorted starts and from the neighbouring charges' structures, and then in HSE06 (450 eV) from the best of those, at Γ. Spin–orbit coupling and zero-point motion are left out. Charged cells have Kumagai and Oba's correction, and vertical levels that of Gake et al., both in our own code, with the film's dielectric constants from perturbation theory in r²SCAN, at Γ in one to three of its cells.", "known_error": "In our tests, mostly on vacancies, H and main-group guests in oxides and nitrides, a site's thermodynamic level in HSE06 moved by 0.05 eV in VASP at the same structures (root mean square), by 0.2 in a cell four times as large, and by 0.2 with 60% more starts, which moved a mean of six sites by 0.1. Most hardly moved, and a few by 1 eV or more. Those starts moved HSE06's vertical levels by 0.4 eV, and formation energies in both HSE06 and r²SCAN by 0.2, apart from two sites in Si₃N₄. Where we compared them, HSE06's gaps of such cells lay from about 1.5 eV under measured ones (SiO₂ and AlN) to about 1 over (Nb₂O₅), so whether a level near an edge is in a real film's gap isn't settled.", "check_against_measurements": "In HSE06, eleven vertical levels in amorphous oxides were 0.9 eV from measured absorption, photoemission and detrapping energies (root mean square), which misses our bar of 0.6, though an absorption also has the attraction that these leave out. The error in a change was 1.2 eV, against 2.1 for predicting none. HSE06's thermodynamic levels in two silicate glasses failed against redox potentials in melts: under 80% of pairs were in order, and changes were worse than predicting none. A melt compensates each charge and these cells don't, and the errors follow the defect's charge, by about 1 eV for each unit.", "definitions": "A level is the Fermi level at which two relaxed charges are equal in energy, whatever barrier lies between them. A vertical level keeps the atoms of its first charge, and has no attraction between electron and hole. Each method's edges are its own highest filled and lowest empty levels of the same cell with nothing added. They can be tail states, and they and the film's own traps can lie on the miscoordinated atoms that a fast quench leaves. U is the level at which a charge gains an electron less that at which it loses one. It is given only at sites where every carrier is on or beside the defect, and the spin on the Pt changes in both steps with no bond between anions made or broken, so its mean needn't be the difference of the mean levels. A carrier counts as spread if under about half of it lies in a sphere of 15 atoms' volume. So small a cell can't hold a shallow, hydrogen-like state. A state with no unpaired electron is spin-restricted. Each method has its own state of each charge, which is the lowest that it found, except that one with a spread carrier has to be 0.7 eV lower to count, and one with a carrier trapped elsewhere 0.5 eV. Charges that weren't tried can be lower, as the film itself can trap further carriers. A bond is any contact within 0.45 Å of the covalent radii's sum that no third atom bridges at over 80°. Formation energies have the Fermi level at the method's own valence edge, and exchange atoms with fcc Pt. They leave out what the glass itself gained, where undoing the defect shows a gain. If the Pt held all the change, its formal valence would be the charge. An atom's spin or share is that in its Voronoi cell.", "charges_tried": ["+4", "+3", "+2", "+1", "0", "−1"], "site": "1 of 6", "place_angstrom": [6.45, 0.46, 0.38], "the_host_cells_atoms_by_number_of_bonds_in_r2scan": {"Hf": {"6": 14, "7": 14, "8": 8}, "O": {"2": 1, "3": 41, "4": 29, "5": 1}}, "structure_before_relaxing_made_from_the_r2scan_host": {"lattice_angstrom": [[10.566, 0.143, -0.157], [0.142, 10.863, -0.103], [-0.16, -0.101, 11.085]], "positions_angstrom": {"Hf1": [2.83, 9.88, 4.2], "Hf2": [1.1, 7.46, 5.82], "Hf3": [1.39, 3.92, 6.67], "Hf4": [3.85, 0.9, 6.82], "Hf5": [7.63, 8.93, 0.02], "Hf6": [0.51, 0.97, 2.54], "Hf7": [5.43, 5.91, 0.82], "Hf8": [6.88, 2.79, 9.57], "Hf9": [0.2, 3.37, 9.79], "Hf10": [7.76, 5.95, 9.0], "Hf11": [4.7, 8.28, 9.58], "Hf12": [6.27, 1.46, 5.02], "Hf13": [2.4, 4.17, 1.29], "Hf14": [4.3, 10.54, 1.34], "Hf15": [9.91, 8.02, 3.05], "Hf16": [9.15, 10.54, 5.29], "Hf17": [3.37, 2.3, 9.87], "Hf18": [4.66, 7.24, 6.59], "Hf19": [7.89, 0.35, 2.36], "Hf20": [9.37, 0.56, 10.02], "Hf21": [6.86, 10.21, 8.13], "Hf22": [10.09, 8.23, 8.78], "Hf23": [8.76, 3.55, 6.16], "Hf24": [6.33, 8.5, 3.11], "Hf25": [0.06, 4.59, 3.46], "Hf26": [2.98, 2.38, 4.25], "Hf27": [1.3, 10.69, 7.79], "Hf28": [5.25, 2.62, 1.64], "Hf29": [8.43, 3.65, 1.19], "Hf30": [0.07, 6.25, 0.44], "Hf31": [7.87, 7.48, 5.91], "Hf32": [2.57, 5.91, 9.0], "Hf33": [5.49, 4.24, 6.86], "Hf34": [1.37, 9.25, 11.39], "Hf35": [6.95, 5.21, 3.91], "Hf36": [3.57, 5.76, 3.68], "O37": [3.37, 9.23, 10.92], "O38": [9.57, 8.49, 5.09], "O39": [4.22, 0.54, 4.81], "O40": [8.63, 4.25, 3.15], "O41": [2.27, 2.12, 6.36], "O42": [9.65, 5.28, 9.69], "O43": [1.65, 5.54, 2.61], "O44": [7.63, 1.1, 8.89], "O45": [7.4, 4.0, 7.93], "O46": [3.64, 5.94, 1.58], "O47": [0.39, 12.24, 8.94], "O48": [6.81, 3.52, 5.24], "O49": [5.11, 5.43, 5.17], "O50": [10.19, 3.73, 7.6], "O51": [8.99, 2.66, 10.37], "O52": [10.46, 3.65, 5.08], "O53": [4.62, 2.68, 5.79], "O54": [3.1, 7.26, 5.18], "O55": [4.35, 1.15, 11.2], "O56": [5.33, 8.9, 7.7], "O57": [0.48, 11.11, 0.58], "O58": [2.15, -0.59, 2.12], "O59": [1.9, 2.61, -0.04], "O60": [2.14, 3.74, 8.69], "O61": [1.23, 8.68, 4.12], "O62": [7.28, 10.46, 4.15], "O63": [7.04, 4.73, 10.56], "O64": [3.84, 1.41, 2.5], "O65": [6.16, 7.8, 1.01], "O66": [2.97, 0.69, 8.67], "O67": [1.38, 2.88, 2.81], "O68": [6.01, 9.84, 10.01], "O69": [10.43, 4.32, 0.96], "O70": [8.49, 10.78, 0.35], "O71": [8.93, 7.05, 7.67], "O72": [0.64, 8.7, 7.35], "O73": [0.51, 8.13, 1.46], "O74": [8.61, 9.6, 9.19], "O75": [5.5, 6.5, 3.01], "O76": [8.98, 7.48, 10.52], "O77": [10.68, 6.4, 4.44], "O78": [6.57, 1.85, 3.04], "O79": [4.28, 3.85, 0.23], "O80": [2.4, 4.37, 4.91], "O81": [1.57, 5.08, 10.73], "O82": [3.95, 5.31, 7.51], "O83": [3.97, 3.81, 2.96], "O84": [7.83, 7.12, 3.82], "O85": [8.25, 5.44, 5.61], "O86": [5.99, 8.08, 5.23], "O87": [9.84, 10.76, 3.3], "O88": [0.06, 11.17, 6.43], "O89": [6.11, -0.6, 1.78], "O90": [9.62, 6.34, 2.04], "O91": [6.39, 6.3, 7.3], "O92": [4.21, 6.37, 10.19], "O93": [3.28, 7.69, 8.19], "O94": [6.61, 7.43, 9.67], "O95": [6.91, 2.36, 0.45], "O96": [5.85, 0.65, 6.95], "O97": [9.22, 1.97, 2.02], "O98": [1.09, 7.4, 10.07], "O99": [8.2, 1.56, 5.74], "O100": [6.47, 4.42, 1.95], "O101": [8.0, 9.49, 6.66], "O102": [0.52, 9.84, 9.56], "O103": [8.29, 8.94, 2.13], "O104": [1.32, 5.94, 7.26], "O105": [1.69, 0.76, 4.18], "O106": [2.78, 10.13, 6.31], "O107": [4.37, 9.18, 3.05], "O108": [5.03, 2.86, 8.65], "Pt109": [6.45, 0.46, 0.38]}}, "gap_in_hse06_ev": 5.63, "gap_in_r2scan_ev": 4.49, "levels": [{"charges": "+4/+3", "above_valence_edge_in_hse06_ev": 1.73, "below_conduction_edge_in_hse06_ev": 3.9, "above_valence_edge_in_r2scan_ev": 0.93}, {"charges": "+3/+2", "above_valence_edge_in_hse06_ev": 0.98, "below_conduction_edge_in_hse06_ev": 4.65, "above_valence_edge_in_r2scan_ev": 0.29}, {"charges": "+2/+1", "above_valence_edge_in_hse06_ev": 3.24, "below_conduction_edge_in_hse06_ev": 2.39, "above_valence_edge_in_r2scan_ev": 2.33}, {"charges": "+1/0", "above_valence_edge_in_hse06_ev": 2.23, "below_conduction_edge_in_hse06_ev": 3.4, "above_valence_edge_in_r2scan_ev": 1.46}, {"charges": "0/−1", "above_valence_edge_in_hse06_ev": 4.78, "below_conduction_edge_in_hse06_ev": 0.86, "above_valence_edge_in_r2scan_ev": 3.88}, {"charges": "+4/+2", "above_valence_edge_in_hse06_ev": 1.36, "below_conduction_edge_in_hse06_ev": 4.28, "above_valence_edge_in_r2scan_ev": 0.61}, {"charges": "+2/0", "above_valence_edge_in_hse06_ev": 2.74, "below_conduction_edge_in_hse06_ev": 2.9, "above_valence_edge_in_r2scan_ev": 1.89}], "vertical_levels": [{"from_charge": "+4", "to_charge": "+3", "above_valence_edge_in_hse06_ev": 3.74, "below_conduction_edge_in_hse06_ev": 1.9}, {"from_charge": "+3", "to_charge": "+4", "above_valence_edge_in_hse06_ev": -0.27, "below_conduction_edge_in_hse06_ev": 5.9, "notes_on_hse06": ["Here it lies within the valence band."]}, {"from_charge": "+3", "to_charge": "+2", "above_valence_edge_in_hse06_ev": 2.67, "below_conduction_edge_in_hse06_ev": 2.96}, {"from_charge": "+2", "to_charge": "+3", "above_valence_edge_in_hse06_ev": -0.25, "below_conduction_edge_in_hse06_ev": 5.89, "notes_on_hse06": ["Here it lies within the valence band."]}, {"from_charge": "+2", "to_charge": "+1", "above_valence_edge_in_hse06_ev": 4.92, "below_conduction_edge_in_hse06_ev": 0.71}, {"from_charge": "+1", "to_charge": "+2", "above_valence_edge_in_hse06_ev": 0.78, "below_conduction_edge_in_hse06_ev": 4.86}, {"from_charge": "+1", "to_charge": "0", "above_valence_edge_in_hse06_ev": 3.59, "below_conduction_edge_in_hse06_ev": 2.04}, {"from_charge": "0", "to_charge": "+1", "above_valence_edge_in_hse06_ev": 0.58, "below_conduction_edge_in_hse06_ev": 5.05}, {"from_charge": "−1", "to_charge": "0", "above_valence_edge_in_hse06_ev": 2.97, "below_conduction_edge_in_hse06_ev": 2.67}], "u_by_charge_in_hse06_ev": {"+3": -0.75, "+2": 2.26, "+1": -1.01, "0": 2.55}, "states_in_hse06": [{"charge": "+4", "unpaired_electrons": 0, "carriers": "on or beside the defect", "lowest_of_the_charges_tried_at_fermi_levels": "below 1.36 eV", "formation_energy_in_r2scan_ev": -1.81, "correction_included_in_hse06_ev": 2.81, "bonds_of_the_added_Pt": "O at 1.91, O at 1.96, O at 1.97, O at 1.97, O at 1.99, O at 2.02 Å", "unpaired_electrons_tried_in_either_method": [0, 2, 4], "starts": {"HSE06": 1, "r²SCAN": 16}, "largest_force_ev_per_angstrom": 0.021, "relaxed_positions_of_atoms_that_moved_over_0.15_angstrom": {"Hf5": [7.72, 8.66, 0.1], "Hf8": [6.88, 3.01, 9.53], "Hf14": [4.13, 10.55, 1.43], "Hf28": [5.21, 2.7, 1.78], "O44": [7.2, 1.0, 9.25], "O57": [0.34, 10.97, 0.61], "O64": [3.69, 1.49, 2.38], "O68": [6.13, 9.66, 10.08], "O74": [8.71, 9.69, 9.08], "O89": [6.03, -0.24, 1.64], "Pt109": [6.48, 0.6, -0.09]}}, {"charge": "+3", "unpaired_electrons": 1, "carriers": "on or beside the defect", "formation_energy_in_r2scan_ev": -0.88, "correction_included_in_hse06_ev": 1.86, "bonds_of_the_added_Pt": "O at 1.93, O at 1.96, O at 1.99, O at 1.99, O at 2.29, O at 2.39 Å", "atoms_with_most_spin": [{"atom": "Pt109", "spin": 0.54}, {"atom": "O44", "spin": 0.2, "from_the_added_atom_angstrom": 2.4, "bonds": "Hf at 2.04, Hf at 2.12, Hf at 2.23, Pt at 2.39 Å"}, {"atom": "O89", "spin": 0.19, "from_the_added_atom_angstrom": 2.3, "bonds": "Hf at 2.03, Hf at 2.16, Pt at 2.29, Hf at 2.37, Hf at 2.77 Å"}], "unpaired_electrons_tried_in_either_method": [1, 3], "starts": {"HSE06": 1, "r²SCAN": 14}, "largest_force_ev_per_angstrom": 0.033, "relaxed_positions_of_atoms_that_moved_over_0.15_angstrom": {"Hf5": [7.72, 8.72, 0.06], "Hf8": [6.93, 2.94, 9.5], "Hf14": [4.18, 10.52, 1.48], "Hf28": [5.2, 2.71, 1.77], "O44": [7.51, 1.06, 9.0], "O57": [0.32, 10.97, 0.62], "O68": [6.08, 9.71, 10.06], "O70": [8.33, 10.8, 0.28], "O95": [6.82, 2.51, 0.45], "Pt109": [6.41, 0.67, -0.11]}}, {"charge": "+2", "unpaired_electrons": 0, "carriers": "on or beside the defect", "lowest_of_the_charges_tried_at_fermi_levels": "above 1.36 eV and below 2.74 eV", "formation_energy_in_r2scan_ev": -0.59, "correction_included_in_hse06_ev": 1.05, "bonds_of_the_added_Pt": "O at 1.94, O at 1.95, O at 1.98, O at 2.00 Å", "unpaired_electrons_tried_in_either_method": [0, 2], "starts": {"HSE06": 1, "r²SCAN": 11}, "largest_force_ev_per_angstrom": 0.013, "relaxed_positions_of_atoms_that_moved_over_0.15_angstrom": {"Hf5": [7.71, 8.75, 0.05], "Hf8": [6.99, 2.81, 9.45], "Hf14": [4.22, 10.5, 1.5], "Hf28": [5.19, 2.7, 1.75], "O44": [7.81, 1.13, 8.68], "O57": [0.3, 10.95, 0.63], "O70": [8.27, 10.87, 0.24], "O89": [6.05, -0.68, 1.95], "O95": [6.78, 2.54, 0.41], "Pt109": [6.33, 0.73, -0.14]}}, {"charge": "+1", "unpaired_electrons": 1, "carriers": "on or beside the defect", "formation_energy_in_r2scan_ev": 1.74, "correction_included_in_hse06_ev": 0.42, "bonds_of_the_added_Pt": "O at 1.99, O at 2.00, O at 2.13 Å", "atoms_with_most_spin": [{"atom": "Pt109", "spin": 0.58}, {"atom": "O55", "spin": 0.17, "from_the_added_atom_angstrom": 2.1, "bonds": "Pt at 2.13, Hf at 2.15, Hf at 2.18, Hf at 2.25 Å"}, {"atom": "O56", "spin": 0.12, "from_the_added_atom_angstrom": 2.7, "bonds": "Hf at 2.07, Hf at 2.11, Hf at 2.12 Å"}], "unpaired_electrons_tried_in_either_method": [1, 3], "starts": {"HSE06": 1, "r²SCAN": 15}, "largest_force_ev_per_angstrom": 0.04, "relaxed_positions_of_atoms_that_moved_over_0.15_angstrom": {"Hf11": [4.77, 8.11, 9.66], "Hf14": [4.26, 10.48, 1.48], "Hf17": [3.33, 2.56, 9.87], "O37": [3.41, 9.09, 11.07], "O55": [4.19, 1.13, 11.22], "O56": [5.46, 8.78, 7.77], "O66": [2.82, 0.93, 8.66], "Pt109": [4.55, 0.07, -1.65]}}, {"charge": "0", "unpaired_electrons": 0, "carriers": "on or beside the defect", "lowest_of_the_charges_tried_at_fermi_levels": "above 2.74 eV and below 4.78 eV", "formation_energy_in_r2scan_ev": 3.2, "bonds_of_the_added_Pt": "O at 1.96, O at 2.01 Å", "other_minima": [{"uncorrected_energy_over_this_in_hse06_ev": 0.09, "unpaired_electrons": 0}], "unpaired_electrons_tried_in_either_method": [0, 2], "starts": {"HSE06": 3, "r²SCAN": 20}, "largest_force_ev_per_angstrom": 0.029, "relaxed_positions_of_atoms_that_moved_over_0.15_angstrom": {"Hf11": [4.79, 8.13, 9.55], "Hf17": [3.43, 2.43, 9.92], "O37": [3.46, 8.92, 11.1], "O55": [4.49, 1.25, 11.23], "O56": [5.43, 8.77, 7.69], "O66": [2.84, 0.97, 8.54], "O102": [0.35, 9.81, 9.57], "Pt109": [3.28, -0.36, -1.24]}}, {"charge": "−1", "unpaired_electrons": 1, "carriers": "on or beside the defect", "lowest_of_the_charges_tried_at_fermi_levels": "above 4.78 eV", "formation_energy_in_r2scan_ev": 7.08, "correction_included_in_hse06_ev": -0.24, "bonds_of_the_added_Pt": "O at 2.09, O at 2.25, O at 2.26, Hf at 2.65, Hf at 2.77, Hf at 3.05 Å", "atoms_with_most_spin": [{"atom": "Pt109", "spin": 0.37}, {"atom": "O66", "spin": 0.14, "from_the_added_atom_angstrom": 2.2, "bonds": "Hf at 2.07, Hf at 2.10, Hf at 2.13, Pt at 2.25 Å"}], "unpaired_electrons_tried_in_either_method": [1], "starts": {"HSE06": 2, "r²SCAN": 26}, "largest_force_ev_per_angstrom": 0.025, "relaxed_positions_of_atoms_that_moved_over_0.15_angstrom": {"Hf1": [2.87, 9.9, 4.35], "Hf4": [3.96, 0.93, 6.96], "Hf5": [7.72, 8.82, 0.08], "Hf8": [6.76, 2.6, 9.52], "Hf10": [7.73, 5.77, 8.94], "Hf14": [4.28, 10.52, 1.5], "Hf17": [3.33, 2.54, 9.85], "O37": [3.44, 9.16, 11.03], "O39": [4.25, 0.4, 5.01], "O44": [7.78, 1.08, 8.79], "O55": [4.0, 1.24, 11.51], "O56": [5.58, 8.65, 7.74], "O63": [7.04, 4.57, 10.52], "O64": [4.08, 1.36, 2.84], "O66": [2.73, 0.93, 8.7], "O68": [6.17, 9.68, 10.04], "O73": [0.65, 8.1, 1.52], "O76": [9.17, 7.62, 10.62], "O78": [6.7, 1.89, 2.97], "O94": [6.69, 7.23, 9.79], "O96": [6.02, 0.7, 6.81], "O99": [8.23, 1.59, 5.53], "O106": [2.8, 10.17, 6.46], "O108": [4.95, 3.15, 8.56], "Pt109": [4.88, 0.45, -1.52]}}]}